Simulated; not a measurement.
{"formula": "V2OF8", "space_group": "P2/c", "property": "electric field gradients and quadrupole couplings", "method": {"name": "r²SCAN+rVV10", "program": "dft", "known_error": "In our tests on 74 crystals, 83 quadrupole couplings of various elements lay typically 10% from the measured ones, and within 25% four times in five, though small ones can be far off."}, "notes": ["The gradients are for atoms at rest. Vzz is the tensor's principal value of largest size. A coupling is the size of eQVzz/h, for the isotope's tabulated quadrupole moment Q (Stone, IAEA, INDC(NDS)-0833, 2021). A site's number counts its element's sites in the structure's order.", "The remaining notes are on the crystal's structure and ground state.", "In our tests on thirteen oxides of pentavalent V, the gap in r²SCAN was from 13% narrower than the measured one to 30% wider, and more often wider."], "caution": "Some of these results are doubtful; see the notes after them.", "values": {"sites": {"V1": {"Vzz_1e21_V_per_m2": 3.0, "asymmetry": 0.73, "Vzz_axis": "at 68° to its shortest bond (to O)", "isotope": "51V", "quadrupole_coupling_size_MHz": 3.77, "highest_NQR_line_MHz": 0.762}, "V2": {"Vzz_1e21_V_per_m2": -7.18, "asymmetry": 0.25, "Vzz_axis": "towards a neighbouring F", "isotope": "51V", "quadrupole_coupling_size_MHz": 9.03, "highest_NQR_line_MHz": 1.92}, "O": {"Vzz_1e21_V_per_m2": 2.24, "asymmetry": 0.49, "isotope": "17O", "quadrupole_coupling_size_MHz": 1.39, "highest_NQR_line_MHz": 0.399}, "F1": {"Vzz_1e21_V_per_m2": -10.0, "asymmetry": 0.45}, "F2": {"Vzz_1e21_V_per_m2": 11.2, "asymmetry": 0.12}, "F3": {"Vzz_1e21_V_per_m2": 7.71, "asymmetry": 0.47}, "F4": {"Vzz_1e21_V_per_m2": 8.1, "asymmetry": 0.37}, "F5": {"Vzz_1e21_V_per_m2": 7.56, "asymmetry": 0.91}, "F6": {"Vzz_1e21_V_per_m2": 6.28, "asymmetry": 0.51}, "F7": {"Vzz_1e21_V_per_m2": 7.78, "asymmetry": 0.23}, "F8": {"Vzz_1e21_V_per_m2": 6.73, "asymmetry": 0.29}, "F9": {"Vzz_1e21_V_per_m2": 7.49, "asymmetry": 0.23}}}, "structure": {"cell": {"a": 8.255, "b": 4.907, "c": 14.493, "beta": 105.98}, "sites": [["V", "4g", 0.0393, 0.0681, 0.1565], ["V", "4g", 0.4208, 0.2345, 0.621], ["O", "4g", 0.1965, 0.0718, 0.6287], ["F", "2e", 0, 0.8005, 0.25], ["F", "2f", 0.5, 0.9285, 0.25], ["F", "4g", 0.0202, 0.3793, 0.1004], ["F", "4g", 0.1313, 0.0836, 0.9235], ["F", "4g", 0.1516, 0.2122, 0.2742], ["F", "4g", 0.3266, 0.3611, 0.5103], ["F", "4g", 0.3552, 0.4968, 0.6818], ["F", "4g", 0.3809, 0.3487, 0.8664], ["F", "4g", 0.4511, 0.0915, 0.0831]], "relaxed_in": "r²SCAN+rVV10", "starting_structure": "a calculated one from the Materials Project"}, "ground_state": {"method": "r²SCAN+rVV10", "program": "dft", "energy_above_hull_meV_per_atom": 18, "magnetic_order": "none"}, "notes_on_the_results": {"notes": ["By Löwdin's projections, V1's d orbitals hold 3.03 electrons, and dxy + dx²−y² − (dxz + dyz)/2 − dz² is +0.08, with z along the axis of Vzz; V2's d orbitals hold 2.93 electrons, and dxy + dx²−y² − (dxz + dyz)/2 − dz² is −0.07, with z along the axis of Vzz. These counts move charge from anions to cations, so they compare only between sites with like neighbours, and to about 0.03 electron. A positive imbalance makes Vzz more positive, but uneven p orbitals, which aren't counted, often outweigh it.", "Where the asymmetry is near 1, Vzz's sign and axis say little.", "The remaining notes are on the crystal's structure and ground state.", "The crystal's relaxation moved far from the starting structure."]}, "run_times": {"this_property": ["r²SCAN+rVV10 single point with electric field gradients (44 atoms, 80 k-points): 37 s on 16 vCPUs (AMD EPYC).", "r²SCAN+rVV10 single point (44 atoms, 80 k-points): 43 s on 16 vCPUs (AMD EPYC).", "Together these used 21 vCPU-minutes."]}}